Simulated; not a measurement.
{"formula": "Ca3Cu3Ag", "space_group": "C2/m", "property": "relaxed structure and formation energy", "method": {"name": "r²SCAN", "program": "dft", "known_error": "On alloys and other crystals with few anions or none in our tests, it missed measured formation enthalpies by 0.05 eV per atom and volumes by 1.5% on average. Its competing phases and elements may have used any of our builds. Put on one zero, their energies agreed within 0.13 meV per atom in nine of ten, but about one magnetic run in fifty ended in another state."}, "notes": ["A learned potential took the relaxation's first steps, and DFT finished it. No distortion of lower symmetry was looked for, except any that an order of spins or orbitals brings, so the crystal may be unstable against one.", "The hull is built from a list of measured and predicted phases of these elements, in the same method. Most of those were relaxed by a learned potential and then loosely by DFT, which in a few left the potential's cell as it was.", "In our tests the cohesive energies of 22 transition metals missed by 0.4 eV per atom on average, and a compound carries its elements' errors in proportion.", "The states at the Fermi level are averaged over about 0.1 eV.", "A label such as Ca1 counts that element's sites, in the structure's order.", "The formation energy is relative to fcc Ca, fcc Cu and fcc Ag.", "Our list of phases has no other structure of this formula, so none was compared."], "structure": {"cell": {"a": 10.76, "b": 4.287, "c": 14.468, "beta": 109.86}, "sites": [["Ca", "4i", 0.0317, 0, 0.3845], ["Ca", "4i", 0.1075, 0, 0.924], ["Ca", "4i", 0.2463, 0, 0.2315], ["Cu", "4i", 0.3809, 0, 0.4615], ["Cu", "4i", 0.4076, 0, 0.9231], ["Cu", "4i", 0.4574, 0, 0.7727], ["Ag", "4i", 0.2586, 0, 0.6021]], "relaxed_in": "r²SCAN", "before_relaxation": {"source": "a calculated one from the Alexandria database", "space_group": "C2/m", "cell": {"a": 10.918, "b": 4.27, "c": 14.648, "beta": 109.69}, "sites": [["Ca", "4i", 0.03, 0, 0.3838], ["Ca", "4i", 0.1075, 0, 0.9243], ["Ca", "4i", 0.2442, 0, 0.2297], ["Cu", "4i", 0.3816, 0, 0.461], ["Cu", "4i", 0.4049, 0, 0.9231], ["Cu", "4i", 0.4617, 0, 0.7735], ["Ag", "4i", 0.2603, 0, 0.6038]]}}, "values": {"formation_energy_eV_per_atom": -0.129, "energy_above_hull_meV_per_atom": 39, "cohesive_energy_eV_per_atom": 3.1, "band_gap_eV": 0.0, "states_at_fermi_level_per_eV_per_atom": 0.48, "unenhanced_sommerfeld_coefficient_mJ_per_K2_per_mol_of_atoms": 1.12, "density_g_per_cm3": 4.43, "volume_Å3_per_atom": 22.41, "magnetic_order": "none", "dimensions_of_bonding": 3, "is_polar": false, "nearest_neighbours_Å": {"Cu–Cu": 2.41, "Cu–Ag": 2.6, "Ca–Cu": 3.0}, "neighbours": {"Ca1": "6 Cu (2 at 3.00, 2 at 3.11 and 2 at 3.16 Å), 4 Ag (2 at 3.07, 1 at 3.19 and 1 at 3.26 Å) and 4 Ca (1 at 3.63, 1 at 3.70 and 2 at 3.78 Å) [1 more Cu at 3.54 Å]", "Ca2": "7 Cu at 3.03 to 3.23 Å and 6 Ca at 3.69 to 3.81 Å", "Ca3": "6 Cu at 3.05 to 3.21 Å, 2 Ag at 3.24 Å and 6 Ca at 3.70 to 3.81 Å", "Cu1": "1 Cu at 2.42 Å, 3 Ag (2 at 2.60 and 1 at 2.77 Å) and 5 Ca (2 at 3.00, 2 at 3.11 and 1 at 3.15 Å)", "Cu2": "2 Cu at 2.41 and 2.43 Å (118° apart) and 7 Ca at 3.03 to 3.23 Å", "Cu3": "1 Cu at 2.41 Å, 1 Ag at 2.66 Å (Cu–Cu–Ag 119°) and 7 Ca at 3.05 to 3.21 Å", "Ag": "4 Cu (2 at 2.60, 1 at 2.66 and 1 at 2.77 Å) and 6 Ca at 3.07 to 3.26 Å"}, "shortest_distances_of_other_pairs_Å": {"Ag–Ag": 3.6}, "lowest_mixture_of_other_formulas": [{"formula": "Ca5Ag3", "space_group": "I4/mcm", "share_of_atoms": 0.381, "formation_energy_eV_per_atom": -0.257, "structure_is_from": "the Materials Project"}, {"formula": "CaCu5", "space_group": "P6/mmm", "share_of_atoms": 0.357, "formation_energy_eV_per_atom": -0.115, "structure_is_from": "the Materials Project"}, {"formula": "CaCu", "space_group": "P2_1/m", "share_of_atoms": 0.262, "formation_energy_eV_per_atom": -0.108, "structure_is_from": "the Materials Project"}], "energy_above_that_mixture_meV_per_atom": 39}, "notes_on_the_results": {"notes": ["No lower state came from starting with parallel or opposed spins."]}, "run_times": {"relaxation_and_ground_state": ["The learned potential PET-MAD, first guess at the structure, which DFT may not use (14 atoms): 17 s on 4 vCPUs (Intel Xeon).", "r²SCAN single point, 3 runs (14 atoms): from 40 s (120 k-points, light settings) to 54 s (36 k-points, spin-polarised) on 4 vCPUs (Intel Xeon), summing to 2.4 min.", "r²SCAN single point, 10 runs: from 12 s (14 atoms, 120 k-points, spin-polarised, light settings) to 57 s (28 atoms, 60 k-points, spin-polarised, light settings) on 16 vCPUs, summing to 4.5 min.", "r²SCAN relaxation (14 atoms, 144 k-points, 4 steps): 17 s on 16 vCPUs (AMD EPYC).", "r²SCAN single point with band energies (14 atoms, 144 k-points, bands at 236 k-points): 30 s on 16 vCPUs (AMD EPYC).", "Together these used 95 vCPU-minutes."]}}